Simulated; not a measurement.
{"formula": "Gd3VO5(OH)3", "space_group": "P2_1/m", "property": "electric field gradients and quadrupole couplings", "method": {"name": "r²SCAN+U (U = 1 eV on V)", "program": "dft", "known_error": "In our tests on 74 crystals, none a known magnet or with a U, 83 quadrupole couplings lay typically 10% from the measured ones, but small ones can be far off, and in four salts with nearly degenerate d orbitals Fe's Mössbauer splittings were mostly 1.6 to 3 times too large."}, "notes": ["The gradients are for atoms at rest. Vzz is the tensor's principal value of largest size. A coupling is the size of eQVzz/h, for the isotope's tabulated quadrupole moment Q (Stone, IAEA, INDC(NDS)-0833, 2021). A site's number counts its element's sites in the structure's order.", "Spin–orbit coupling is left out, which can move the gradients at and beside Gd. In our tests it moved some heavy elements' by next to nothing, and Bi's in Bi₂Se₃ by over half.", "The gradient at Gd1 and Gd2 is less sure than the known error says: in our tests on three metals, Gd's was 0.4 to 1.6 times the measured one.", "The gradients are those of the magnetic state, whose order, uneven filling of the orbitals or slight distortion can give a site a gradient or an asymmetry that the structure's symmetry forbids. Where it makes a site's atoms differ, the largest is given. An NQR line leaves out the hyperfine field of that order, which would split it.", "Our tests had no ²H. Where water or a CH₃, NH₃ or NH₄ group turns, a measured coupling is an average, and can be far smaller.", "The remaining notes are on the crystal's structure and ground state.", "In our tests on oxides, the gap in r²SCAN with a U missed measured ones by 0.5 eV on average, and was about as often too wide as too narrow.", "r²SCAN+U can choose the wrong magnetic order, or give one to a crystal that really has none."], "caution": "Some of these results are doubtful; see the notes after them.", "structure": {"cell": {"a": 5.579, "b": 10.378, "c": 6.027, "beta": 104.98}, "sites": [["Gd", "2e", 0.2289, 0.25, 0.2022], ["Gd", "4f", 0.3131, 0.0406, 0.696], ["V", "2e", 0.8122, 0.25, 0.5364], ["O", "2e", 0.4402, 0.25, 0.8979], ["O", "2e", 0.9366, 0.25, 0.8254], ["O", "4f", 0.006, 0.6257, 0.5983], ["O", "4f", 0.2704, 0.0205, 0.0663], ["O", "4f", 0.4575, 0.6308, 0.5396], ["H", "2e", 0.6176, 0.25, 0.9141], ["H", "4f", 0.1567, 0.5438, 0.0941]], "relaxed_in": "r²SCAN+U (U = 1 eV on V)", "starting_structure": "a guess, made by putting other elements into another crystal's structure, and relaxing or resizing it with learned potentials"}, "values": {"sites": {"Gd1": {"Vzz_1e21_V_per_m2": -6.99, "asymmetry": 0.92, "isotope": "155Gd", "quadrupole_coupling_size_MHz": 215, "highest_NQR_line_MHz": 122}, "Gd2": {"Vzz_1e21_V_per_m2": -9.33, "asymmetry": 0.66, "isotope": "155Gd", "quadrupole_coupling_size_MHz": 287, "highest_NQR_line_MHz": 153}, "V": {"Vzz_1e21_V_per_m2": 11.5, "asymmetry": 0.06, "Vzz_axis": "towards a neighbouring O", "isotope": "51V", "quadrupole_coupling_size_MHz": 14.5, "highest_NQR_line_MHz": 3.11}, "O1": {"Vzz_1e21_V_per_m2": 11.2, "asymmetry": 0.02, "isotope": "17O", "quadrupole_coupling_size_MHz": 6.96, "highest_NQR_line_MHz": 2.09}, "O2": {"Vzz_1e21_V_per_m2": -0.97, "asymmetry": 0.07, "isotope": "17O", "quadrupole_coupling_size_MHz": 0.599, "highest_NQR_line_MHz": 0.179}, "O3": {"Vzz_1e21_V_per_m2": -3.0, "asymmetry": 0.55, "isotope": "17O", "quadrupole_coupling_size_MHz": 1.85, "highest_NQR_line_MHz": 0.529}, "O4": {"Vzz_1e21_V_per_m2": 12.2, "asymmetry": 0.13, "isotope": "17O", "quadrupole_coupling_size_MHz": 7.55, "highest_NQR_line_MHz": 2.26}, "O5": {"Vzz_1e21_V_per_m2": -3.57, "asymmetry": 0.62, "isotope": "17O", "quadrupole_coupling_size_MHz": 2.21, "highest_NQR_line_MHz": 0.622}, "H1": {"Vzz_1e21_V_per_m2": 4.07, "asymmetry": 0.01, "isotope": "2H", "quadrupole_coupling_size_MHz": 0.282, "highest_NQR_line_MHz": 0.212}, "H2": {"Vzz_1e21_V_per_m2": 4.35, "asymmetry": 0.0, "isotope": "2H", "quadrupole_coupling_size_MHz": 0.301, "highest_NQR_line_MHz": 0.226}}}, "ground_state": {"method": "r²SCAN+U", "program": "dft", "energy_above_hull_meV_per_atom": 0, "magnetic_order": "antiferromagnetic"}, "notes_on_the_results": {"notes": ["By Löwdin's projections, V's d orbitals hold 3.25 electrons, and dxy + dx²−y² − (dxz + dyz)/2 − dz² is +0.57, with z along the axis of Vzz. These counts move charge from anions to cations, so they compare only between sites with like neighbours, and to about 0.03 electron. A positive imbalance makes Vzz more positive, but uneven p orbitals, which aren't counted, often outweigh it.", "Where the asymmetry is near 1, Vzz's sign and axis say little.", "The remaining notes are on the crystal's structure and ground state.", "The electrons with a U may settle in several states, and this is the lowest that a search found in this cell."]}, "run_times": {"this_property": ["r²SCAN+U single point with electric field gradients (30 atoms, 126 k-points, spin-polarised): 2.1 min on 16 vCPUs (Intel Xeon).", "r²SCAN+U single point (30 atoms, 126 k-points, spin-polarised): 3.7 min on 16 vCPUs (Intel Xeon).", "Together these used 93 vCPU-minutes."]}}